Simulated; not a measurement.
{"film": "amorphous In–Ga–Zn oxide (In:Ga:Zn = 2:2:1)", "defect": "one added F", "series": "Added F atoms in amorphous In–Ga–Zn oxide (In:Ga:Zn = 2:2:1), from site to site", "method": "Plane-wave PAW DFT in our DFT code, at the one k-point (¼, ¼, ¼) and at the film's own fixed lattice. r²SCAN found the structures, with the middle of a smooth cutoff at 330 eV in the searches and then at 540 eV. HSE06, DD-PBE0 and HISS are single points at those structures, at 510 eV. DD-PBE0 has 1/ε∞ = 0.278 of exact exchange, by the film's calculated ε∞, and HISS is a double range-separated hybrid. An even number of electrons was relaxed without spin, and then tested for a lower magnetic state in r²SCAN, but not in the hybrids. \"HSE06, relaxed\" is no single point, but has each structure converged again in HSE06. At each charge DFT relaxed starting structures about the site. Where a first round of those gave a form of the wanted sort, with an even number of electrons, a learned potential proposed more. The lowest form of that sort was taken, which needn't be the lowest in the cell. Where hops were searched, it then settled, step by step, into any lower minimum that it reaches with its charge kept, either over less than 0.2 eV or, if that minimum is no hop away, by a way no higher than its lowest hop. The film wasn't annealed about it. Only the ion F⁻ was searched, between the film's atoms or in the place of an O that it pushes out. The first starts lay within about 3.5 Å of the chosen O, and were followed wherever they relaxed to. A formation energy has the Fermi level at the same method's conduction edge, counts F from ½F₂ at rest, and has Kumagai and Oba's correction for a charge's images. The edges are from a 2×2×2 mesh through Γ. Electrons that spread over more than a quarter of the atoms are the band's, and give no value. Atoms' charges and spins, lengths and harmonic wavenumbers are r²SCAN's, the last with all but the defect's own atoms held. A free energy adds the ideal gases, those atoms' modes and an O₂'s spin states, less the chosen O's three modes for each O of the film that those atoms include or replace, and no other change in the film's vibrations or edges. To see whether the glass itself had relaxed, each of r²SCAN's forms was undone and relaxed, which can miss a gain. A form one hop away wasn't, and may include one. It's the end of a hop that was recorded, and others may end lower. In, Ga and Zn count as bonded to O, F or N within 2.65, 2.35 and 2.5 Å, and to Cl within 0.35 more. Two anions are bonded within 2.1 Å, or 2.3 with Cl. A metal's count of O leaves out an added O₂. Its bond to O is broken or made if it passes that length by 0.15 Å on both sides. Coordinates are in Å from the middle of the defect's anions, or from the O that has most of a lone hole, as are a form's distances to the chosen site and to other forms. The film's change leaves out any atom that is added or taken out, with its bonds.", "film's_making": "The film is modelled by 8 cubic, periodic and stoichiometric cells of 168 atoms, with no surface and no hydrogen of their own. A learned potential cooled each from a melt, at 10 K/ps from 1,900 to 700 K, at no pressure. r²SCAN relaxed the cells to zero pressure, though a cube keeps a shear stress of about 1 GPa, and aged them: it put a vacancy (neutral, and +2) or a proton at each O, or a hydride beside each metal atom, relaxed, undid that and relaxed again, and kept any form that was over 0.04 eV lower with no O–O or metal–metal bond. A wider search can still find lower ones. A sputtered or ALD film isn't made so, and its structure may differ.", "known_errors": "At 30 sites of ten such defects in three compositions, r²SCAN's search was repeated with up to twice the starts and other random shakes. Of their 55 forms, 51 kept their energy within 0.05 eV. The other four differed by 0.3 to 0.5 eV (20 to 35% of r²SCAN's mean gap), two each way, so a search can miss a lower form. In cells four times as large, relaxed again in r²SCAN at the lower cutoff and with no new search, 55 formation energies moved by 0.13 eV, and 39 levels by 0.12 (root mean squares; both about 9% of that gap). Those of charged added O, of two holes and of two trapped electrons moved by up to 0.5. At the same structures, 16 r²SCAN levels differed in VASP by 0.04 eV, and 47 formation energies by 0.08 (root mean squares; 3 and 6% of that gap).", "lab_check": "No energy or level of this defect in an amorphous film was compared with a measurement, so those and their trends with composition are unchecked. In crystals, the enthalpies of making ZnF₂ and GaF₃ from their metals' oxides and F₂, with O₂ given off, were compared with measured ones, at 298 K and with r²SCAN's harmonic modes. HSE06's were 2.5% off (0.05 eV for each F; a root mean square), within our bar of 0.2 eV, r²SCAN's and DD-PBE0's 3%, and HISS's 6%. HSE06's gap of amorphous InGaZnO₄ is 21% under measured ones, and DD-PBE0's and HISS's are 8 to 9% over.", "cell": {"atoms": "In28 Ga28 Zn14 O98", "side_Å": 13.03, "film's_density_g/cm³": 5.88}, "site": "cell 6, site 84, an O that was chosen at random, apart from its cell's others", "cell's_gap_eV": {"r²SCAN": 1.48, "HSE06": 2.6, "DD-PBE0": 3.57, "HISS": 3.51, "HSE06, relaxed": 2.67}, "calculated_static_permittivity_in_the_correction": 12.5, "charges": [{"charge": "−1", "starting_structures": "45", "it_is": "a fluoride ion", "its_anions": [{"atom": "F", "its_metals_(and_how_many_O_each_has)": "Zn at 1.96 Å (3 O), In at 2.10 Å (5 O)", "Bader_charge_e": -0.8}], "from_the_chosen_site_Å": 6.5, "film's_change": {"furthest_move": "O by 1.71 Å", "move_over_0.5_Å": "5 O and 1 In", "bonds_broken": "1 In–O, 1 Ga–O and 1 Zn–O", "bonds_made": "2 In–O"}, "atoms_within_3.5_Å_xyz": "F 0.00 0.00 0.00; Zn -1.02 0.98 1.36; In 1.34 -1.59 -0.23; Ga -1.93 1.20 -1.48; O -0.29 1.82 -2.02; O 1.14 -1.02 -2.33; O -2.00 -0.63 -1.85; O 0.11 2.67 1.01; O 0.37 -2.50 1.40; O -0.28 0.24 2.90; O -2.53 1.58 0.25; O 3.06 -0.51 0.17; Ga 0.48 3.10 -0.81; Ga -0.67 -1.65 -2.78; O 0.12 -3.03 -1.33; In 1.55 0.94 -2.88; Zn 3.17 1.36 0.07", "its_own_atoms'_wavenumbers_cm⁻¹": [472, 260, 126], "formation_energy_eV": {"r²SCAN": -3.27, "HSE06": -3.33, "DD-PBE0": -3.83, "HISS": -4.17, "HSE06, relaxed": -3.35}, "of_which_the_images'_correction_in_r²SCAN_eV": 0.13, "to_add_for_a_free_energy_eV": {"against": "1 bar of F₂"}}], "note_on_the_runs": "A run of rough relaxations has up to four, with the time of all and the steps of the longest.", "run_times": ["rough r²SCAN relaxations of a search, in our DFT code, 14 runs (168 to 169 atoms): 196 to 3,013 s each on 4 vCPUs (AMD EPYC, Intel Xeon).", "relaxations with a learned potential, and not DFT (169 atoms): 9 s on one shared H100.", "r²SCAN relaxation and single point, in our DFT code, 2 runs (168 to 169 atoms): 297 to 510 s each on 8 vCPUs (AMD EPYC, Intel Xeon).", "single points in HSE06, DD-PBE0, HISS, with the search for lower states, in our DFT code (169 atoms): 50 s on one H100.", "HSE06 relaxation and single point, in our DFT code (169 atoms): 30 s on one H100.", "r²SCAN force constants by finite differences, in our DFT code, 2 runs (168 to 169 atoms): 216 to 343 s each on 8 vCPUs (AMD EPYC, Intel Xeon).", "the molecule F₂ in each method, with its modes, in our DFT code (2 atoms): 147 s on 8 vCPUs (AMD EPYC).", "rough r²SCAN relaxations of a search, in our DFT code (168 atoms): 37 s on 8 vCPUs (AMD EPYC).", "single points in HSE06, DD-PBE0, HISS, with the search for lower states, in our DFT code (168 atoms): 38 s on one H200.", "HSE06 relaxation and single point, in our DFT code (168 atoms): 22 s on one H200.", "single points in r²SCAN, HSE06, DD-PBE0, HISS, with the search for lower states, in our DFT code (168 atoms): 126 s on one H200.", "single points in HSE06, with the search for lower states, in our DFT code (168 atoms): 36 s on one H200."]}